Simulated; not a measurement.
{"material": "amorphous SiO₂/largely crystalline HfO₂ with an oxide layer of 50% Sc and 50% Y", "family": "dipole layers between amorphous silica and largely crystalline hafnia", "design": {"dopant": "Y", "codopant": "Sc", "share": 50}, "added_cations_1e14_per_cm2": {"Sc": 3.63, "Y": 3.63}, "method": "Learned potentials made this structure. NEP89 quenched the two films, and PET-MAD relaxed them, and then, with every mass set to 25 u, melted the middle of the stack at 5000 K, held it at 3200 K for 4.5 ps, cooled it to 1400 K in 9 ps and then to 100 K, and relaxed it. r²SCAN at 500 eV (PAW, Γ point, dipole correction) then relaxed it for up to 12 steps, towards 0.12 eV/Å. Atoms tagged 0 stayed where the potentials put them, and those tagged 2 moved as one body. The undoped stacks' and crystalline oxides' values were calculated beforehand in the DFT code, with the same PAW files. A threshold shift is the vacuum step of a blank, which is the same stack with a layer of HfO₂, less this stack's.", "check_against_measurements": "This method missed its check: for six elements, differences between mean shifts were 0.32 V off, where 0.25 was allowed and predicting no change gives 0.44. That supports a large change's direction, and not its size. The other quantities are unchecked. Measured with Sc alone, in other stacks: −0.05 V for a whole film of its oxide, with fixed charge taken out (Adachi et al., ECS Transactions 11(4), 157, 2007). Measured with Y alone, in other stacks: −0.14 V for 0.1 nm of its oxide, and −0.22 V for 0.7 nm (Zheng et al., IEEE Transactions on Electron Devices, 2022).", "limits": "There is no silicon channel, gate metal or fixed charge, and the layer was put at the interface by hand. The potentials have no explicit long-range electrostatics. PET-MAD's energies favour large dipoles more than r²SCAN's do, so it probably exaggerates differences between layers. The slab's free faces can set its gap. The melt's height is fixed by an assumed volume for each oxide, which the added thickness mostly repeats.", "note": "This is one small glass. Its step scatters from glass to glass by 0.6 to 1.2 V, depending on the layer, so only the mean of many is a prediction. A state's shares are as the DFT code divides it among the atoms, and another division would give other shares.", "zero_of_the_shifts": "The blank only adds HfO₂ to HfO₂, which should shift nothing, yet its vacuum step lies 0.26 ± 0.05 V from that of the stack with no layer, for an unknown cause. So the zero of these shifts is unsure by about that much, and those from the blank were mostly more negative than the measured ones.", "threshold_shift_of_all_cells_V": {"mean": -0.287, "standard_error": 0.081, "cells": 128, "mean_from_the_stack_with_no_layer": -0.023}, "r2SCAN": {"vacuum_step_hafnia_less_silica_eV": -0.544, "slab_gap_eV": 4.03, "highest_filled_state_shares": {"Si": 0.0, "O": 0.95, "Hf": 0.04, "Sc": 0.0, "Y": 0.0}, "lowest_empty_state_shares": {"Si": 0.04, "O": 0.51, "Hf": 0.29, "Sc": 0.09, "Y": 0.08}, "threshold_shift_V": -0.984, "largest_force_left_eV_per_angstrom": 0.26, "dopants": {"Sc": {"effective_coordination_number": 4.19, "oxygen_bond_angstrom": 2.037, "share_of_its_oxygens_on_Si": 0.53, "share_of_its_oxygens_on_Hf": 0.47}, "Y": {"effective_coordination_number": 4.69, "oxygen_bond_angstrom": 2.259, "share_of_its_oxygens_on_Si": 0.37, "share_of_its_oxygens_on_Hf": 0.63}}, "Si_O_Si_bridges": 38, "oxygens_on_one_Si": 20, "O_O_bonds": 0}, "structure_from_the_learned_potentials": {"cell_angstrom": [10.5, 10.5, 29.0], "elements": "Si O O O O O O O O O Si O Si O O Si Si Si O O O O Si O O O O O Si O O Si O O O Si Si O O O O O O O O Si O Si O O Si Si Si O Si Si Si Si O O Si O O Si O O O Si O O Si O O O Hf Hf Hf O O Hf Hf O O O O Hf O O O Hf O O Hf O O O Hf O O Hf Hf Hf O Hf O O O O Hf O Hf O O O Hf Hf O O O O Hf O Hf O Hf O O O O Hf O O O O O O O Hf O O O O Hf Hf O Sc Y O Y O O Sc O O Sc O Y O Sc O Y O O O", "tags": "10111111100010110000100100100100111111000100100010111111100011001100011121121111111122221112121212122121122122222111212221212212122211211121122211111111111111111111", "positions_angstrom": [[9.738, 9.027, 15.478], [1.604, 3.578, 8.579], [9.12, 1.659, 9.6], [9.198, 4.182, 10.662], [10.266, 7.514, 15.901], [7.892, 9.888, 9.93], [6.961, 1.299, 11.735], [4.207, 6.131, 10.715], [5.165, 10.401, 10.591], [5.848, 6.997, 8.942], [1.526, 3.075, 7.046], [8.261, 9.441, 5.315], [9.694, 2.576, 10.836], [1.726, 1.472, 6.981], [9.631, 6.712, 11.797], [0.554, 7.44, 11.377], [8.939, 3.014, 5.961], [4.393, 4.19, 6.988], [9.164, 0.213, 7.438], [5.529, 4.785, 5.93], [3.147, 1.505, 9.488], [5.599, 0.946, 6.144], [9.341, 0.075, 5.82], [0.702, 8.779, 12.227], [7.541, 5.536, 7.499], [2.897, 3.779, 6.382], [3.932, 9.646, 14.162], [0.413, 10.182, 5.558], [8.28, 0.438, 8.758], [1.67, 6.287, 11.702], [4.138, 5.215, 8.221], [7.196, 8.347, 5.947], [3.141, 3.597, 10.972], [6.943, 9.076, 12.06], [4.075, 7.055, 15.298], [1.862, 3.767, 16.293], [1.989, 8.567, 9.063], [7.294, 5.711, 11.969], [1.435, 9.415, 7.798], [3.192, 10.084, 5.91], [8.231, 4.339, 5.258], [0.878, 2.507, 10.805], [5.116, 2.912, 7.684], [6.744, 0.899, 8.473], [8.368, 6.556, 9.661], [7.1, 5.345, 5.94], [7.702, 2.66, 6.985], [7.386, 6.855, 8.443], [2.742, 9.569, 10.095], [7.171, 6.848, 5.259], [2.25, 2.818, 9.902], [4.328, 6.505, 9.132], [4.41, 8.099, 14.056], [2.965, 2.498, 16.251], [3.927, 0.081, 9.595], [8.592, 5.658, 11.001], [6.736, 10.338, 11.077], [1.708, 10.411, 6.542], [7.702, 8.119, 7.477], [9.097, 1.572, 5.169], [4.072, 2.174, 17.432], [3.652, 5.141, 13.064], [4.488, 10.1, 8.139], [6.295, 1.896, 7.282], [0.746, 7.822, 9.8], [0.984, 3.53, 14.989], [5.653, 8.899, 5.965], [4.717, 10.113, 6.53], [10.487, 3.394, 6.472], [1.094, 3.612, 17.753], [3.253, 6.298, 12.036], [3.14, 7.493, 8.656], [4.742, 5.915, 23.83], [6.527, 6.07, 20.225], [7.578, 7.747, 19.765], [6.18, 9.418, 22.304], [2.362, 7.207, 16.439], [8.838, 4.149, 16.827], [0.875, 0.33, 18.121], [7.537, 0.836, 19.695], [2.661, 7.413, 19.702], [3.802, 0.692, 18.096], [6.287, 2.38, 20.122], [1.16, 5.897, 20.142], [2.3, 5.917, 23.779], [0.93, 2.418, 22.299], [9.992, 9.417, 23.83], [5.066, 0.668, 22.012], [1.33, 7.737, 18.147], [5.096, 9.39, 18.367], [5.578, 9.153, 16.303], [10.315, 7.668, 22.016], [1.794, 9.665, 13.63], [5.067, 7.666, 22.017], [3.553, 9.306, 19.754], [10.316, 4.168, 22.014], [7.168, 10.372, 15.976], [2.3, 2.418, 23.772], [8.339, 9.026, 14.633], [8.846, 4.166, 23.407], [6.183, 2.417, 22.309], [9.15, 6.096, 16.856], [9.992, 5.917, 23.83], [10.32, 9.126, 18.575], [5.919, 5.016, 17.135], [5.066, 4.166, 22.016], [2.342, 0.665, 21.817], [7.662, 6.527, 15.751], [0.931, 5.918, 22.304], [2.3, 9.421, 23.777], [3.594, 4.165, 23.405], [7.551, 2.42, 23.786], [7.594, 4.163, 21.823], [6.664, 0.245, 17.957], [2.115, 4.198, 19.614], [5.803, 6.94, 16.405], [7.594, 0.673, 21.823], [1.504, 2.336, 20.162], [7.593, 7.667, 21.822], [4.741, 9.416, 23.828], [3.594, 0.666, 23.402], [8.942, 1.82, 18.876], [6.18, 5.916, 22.306], [6.891, 3.554, 13.997], [3.595, 7.666, 23.406], [7.551, 9.421, 23.777], [6.259, 9.399, 20.143], [2.344, 4.169, 21.818], [1.064, 9.36, 20.204], [8.845, 7.667, 23.406], [9.994, 2.416, 23.827], [10.315, 0.667, 22.012], [3.644, 5.621, 19.645], [9.12, 7.129, 18.551], [4.741, 2.415, 23.831], [3.877, 7.668, 17.792], [8.793, 9.493, 19.754], [2.234, 0.463, 19.62], [7.551, 5.918, 23.779], [6.45, 7.771, 18.137], [6.276, 0.618, 14.384], [2.343, 7.667, 21.822], [0.931, 9.417, 22.302], [8.846, 0.667, 23.407], [5.42, 2.217, 16.544], [7.008, 3.52, 15.986], [9.957, 2.064, 17.116], [4.304, 2.654, 13.349], [2.14, 3.115, 12.989], [8.215, 1.71, 15.71], [2.434, 5.263, 16.414], [7.617, 7.683, 13.093], [3.622, 7.749, 12.663], [0.251, 10.094, 14.849], [4.332, 1.168, 14.519], [3.787, 3.22, 18.636], [5.428, 4.094, 12.328], [9.431, 2.189, 12.372], [7.792, 1.82, 13.48], [9.166, 9.717, 16.881], [5.599, 4.403, 19.307], [1.932, 8.136, 14.831], [2.324, 1.07, 13.606], [5.955, 7.598, 14.086]]}, "structure_after_r2SCAN": {"cell_angstrom": [10.5, 10.5, 29.0], "elements": "Si O O O O O O O O O Si O Si O O Si Si Si O O O O Si O O O O O Si O O Si O O O Si Si O O O O O O O O Si O Si O O Si Si Si O Si Si Si Si O O Si O O Si O O O Si O O Si O O O Hf Hf Hf O O Hf Hf O O O O Hf O O O Hf O O Hf O O O Hf O O Hf Hf Hf O Hf O O O O Hf O Hf O O O Hf Hf O O O O Hf O Hf O Hf O O O O Hf O O O O O O O Hf O O O O Hf Hf O Sc Y O Y O O Sc O O Sc O Y O Sc O Y O O O", "tags": "10111111100010110000100100100100111111000100100010111111100011001100011121121111111122221112121212122121122122222111212221212212122211211121122211111111111111111111", "positions_angstrom": [[9.862, 8.67, 15.259], [1.604, 3.578, 8.579], [9.14, 1.609, 9.582], [9.368, 4.108, 10.487], [10.434, 7.124, 15.524], [7.898, 9.816, 9.854], [7.06, 1.15, 11.71], [4.181, 6.153, 10.724], [5.182, 10.327, 10.593], [5.848, 6.997, 8.942], [1.526, 3.075, 7.046], [8.261, 9.441, 5.315], [9.777, 2.512, 10.784], [1.726, 1.472, 6.981], [9.624, 6.583, 11.735], [0.574, 7.274, 11.337], [8.939, 3.014, 5.961], [4.393, 4.19, 6.988], [9.164, 0.213, 7.438], [5.529, 4.785, 5.93], [3.194, 1.481, 9.453], [5.599, 0.946, 6.144], [9.341, 0.075, 5.82], [0.796, 8.49, 12.321], [7.541, 5.536, 7.499], [2.897, 3.779, 6.382], [4.226, 9.341, 13.995], [0.413, 10.182, 5.558], [8.28, 0.438, 8.758], [1.606, 6.024, 11.558], [4.138, 5.215, 8.221], [7.196, 8.347, 5.947], [3.139, 3.572, 10.93], [6.99, 8.931, 11.968], [4.226, 6.744, 15.201], [2.018, 3.354, 16.18], [1.992, 8.558, 9.063], [7.373, 5.427, 11.828], [1.435, 9.415, 7.798], [3.192, 10.084, 5.91], [8.231, 4.339, 5.258], [0.939, 2.344, 10.751], [5.116, 2.912, 7.684], [6.744, 0.899, 8.473], [8.394, 6.514, 9.625], [7.1, 5.345, 5.94], [7.702, 2.66, 6.985], [7.386, 6.855, 8.443], [2.742, 9.556, 10.102], [7.171, 6.848, 5.259], [2.277, 2.776, 9.864], [4.324, 6.503, 9.141], [4.544, 7.762, 13.938], [3.194, 2.144, 16.136], [3.945, 0.05, 9.601], [8.664, 5.509, 10.877], [6.768, 10.218, 11.036], [1.708, 10.411, 6.542], [7.702, 8.119, 7.477], [9.097, 1.572, 5.169], [4.255, 1.704, 17.325], [3.597, 4.92, 13.035], [4.488, 10.1, 8.139], [6.295, 1.896, 7.282], [0.761, 7.788, 9.795], [1.081, 2.952, 14.95], [5.653, 8.899, 5.965], [4.717, 10.113, 6.53], [10.487, 3.394, 6.472], [1.336, 3.185, 17.668], [3.16, 6.052, 11.994], [3.153, 7.502, 8.638], [4.994, 5.387, 23.725], [6.786, 5.54, 20.116], [7.796, 7.237, 19.651], [6.433, 8.89, 22.198], [2.524, 6.881, 16.37], [9.044, 3.801, 16.673], [1.058, -0.118, 18.015], [7.792, 0.334, 19.577], [2.854, 6.902, 19.607], [3.965, 0.216, 17.956], [6.504, 1.843, 20.033], [1.375, 5.39, 20.048], [2.552, 5.389, 23.674], [1.182, 1.89, 22.193], [10.244, 8.889, 23.725], [5.318, 0.14, 21.907], [1.479, 7.215, 18.074], [5.3, 8.925, 18.281], [5.814, 8.646, 16.183], [10.567, 7.14, 21.91], [2.006, 9.375, 13.654], [5.319, 7.138, 21.912], [3.757, 8.81, 19.633], [10.568, 3.64, 21.909], [7.303, 9.991, 15.868], [2.552, 1.89, 23.666], [8.401, 8.649, 14.503], [9.098, 3.638, 23.302], [6.435, 1.889, 22.203], [9.318, 5.741, 16.594], [10.244, 5.389, 23.725], [10.523, 8.673, 18.423], [6.069, 4.523, 17.126], [5.318, 3.638, 21.911], [2.594, 0.137, 21.711], [7.716, 6.149, 15.652], [1.183, 5.39, 22.199], [2.552, 8.893, 23.672], [3.846, 3.637, 23.299], [7.803, 1.892, 23.681], [7.846, 3.635, 21.718], [6.842, -0.236, 17.876], [2.316, 3.69, 19.525], [5.884, 6.433, 16.428], [7.846, 0.144, 21.718], [1.707, 1.821, 20.063], [7.845, 7.139, 21.717], [4.993, 8.888, 23.722], [3.846, 0.137, 23.296], [9.12, 1.369, 18.694], [6.432, 5.388, 22.201], [7.016, 3.298, 14.045], [3.847, 7.138, 23.3], [7.803, 8.892, 23.672], [6.487, 8.882, 20.043], [2.596, 3.641, 21.712], [1.269, 8.86, 20.079], [9.097, 7.138, 23.301], [10.246, 1.888, 23.722], [10.567, 0.138, 21.907], [3.848, 5.117, 19.552], [9.285, 6.701, 18.318], [4.993, 1.886, 23.725], [4.054, 7.132, 17.717], [9.009, 9.004, 19.614], [2.428, -0.032, 19.502], [7.803, 5.39, 23.674], [6.574, 7.267, 18.094], [6.459, 0.307, 14.286], [2.595, 7.139, 21.716], [1.183, 8.889, 22.197], [9.098, 0.139, 23.301], [5.622, 1.714, 16.462], [7.203, 3.119, 16.003], [10.189, 1.609, 16.938], [4.433, 2.428, 13.263], [2.268, 2.819, 12.933], [8.384, 1.338, 15.626], [2.475, 4.889, 16.089], [7.691, 7.472, 12.898], [3.336, 7.464, 12.822], [0.256, 9.82, 14.6], [4.54, 0.873, 14.37], [3.991, 2.717, 18.56], [5.58, 4.05, 12.53], [9.49, 2.188, 12.322], [7.938, 1.588, 13.441], [9.355, 9.271, 16.722], [5.798, 3.861, 19.299], [2.238, 8.487, 15.412], [2.518, 0.744, 13.478], [5.938, 7.055, 13.582]]}, "run_times": ["melt and quench of 2 cells with the learned potential PET-MAD, 64 runs (164 atoms): 2,066 to 5,312 s each on 4 vCPUs (AMD EPYC, Intel Xeon).", "r²SCAN relaxation, 128 runs (164 atoms): 88 to 698 s each on 16 vCPUs (AMD EPYC, Intel Xeon).", "HSE06 single point, 4 runs (164 atoms): 453 to 908 s each on 16 vCPUs (AMD EPYC, Intel Xeon)."]}